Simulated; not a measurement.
{"formula": "K3SiF7", "space_group": "P4/mbm", "property": "effective masses", "method": {"name": "r²SCAN without spin–orbit coupling or phonons, as the bare bands' conductivity masses, averaged over each edge's carriers at 300 K", "program": "The DFT code and BoltzTraP2 26.3.1", "known_error": "We have no test on bands as narrow as its holes', whose masses depend strongly on the functional, and whose real carriers often hop as small polarons, while in our tests the electrons' masses of 12 semiconductors were 8% off HSE06's."}, "notes": ["A carrier's mass is the harmonic mean over directions.", "The distance to the next band is the least at one k-point, among the states within 0.1 eV of the edge.", "The remaining notes are on the crystal's structure and ground state.", "The gap of a halide in r²SCAN is typically 25 to 35% too narrow, by our tests."], "values": {"electron_mass_mₑ": 0.56, "electron_masses_by_direction_mₑ": {"in the ab plane": 0.55, "along c": 0.56}, "electron_density_of_states_mass_mₑ": 0.55, "effective_density_of_conduction_states_at_300_K_per_cm3": 1e+19, "conduction_bottom_at": "Γ", "distance_to_the_next_conduction_band_eV": 2.25, "hole_mass_mₑ": 7.9, "hole_masses_by_direction_mₑ": {"in the ab plane": 6.7, "along c": 12}, "hole_density_of_states_mass_mₑ": 29, "effective_density_of_valence_states_at_300_K_per_cm3": 3.9e+21, "valence_top_at": "Γ", "distance_to_the_next_valence_band_eV": 0.0}, "structure": {"cell": {"a": 7.623, "c": 5.521}, "sites": [["K", "2a", 0, 0, 0], ["K", "4h", 0.1919, 0.6919, 0.5], ["Si", "2d", 0, 0.5, 0], ["F", "2b", 0, 0, 0.5], ["F", "4g", 0.1567, 0.6567, 0], ["F", "8k", 0.3899, 0.8899, 0.2191]], "relaxed_in": "r²SCAN", "starting_structure": "a calculated one from the Materials Project"}, "ground_state": {"method": "r²SCAN", "program": "dft", "energy_above_hull_meV_per_atom": 0, "magnetic_order": "none"}, "notes_on_the_results": {"notes": ["Two bands meet at the valence top."]}, "run_times": {"this_property": ["r²SCAN single point with band energies, 2 runs (22 atoms, 36 k-points): 8 s (bands at 1 k-point) and 20 s (bands at 27 k-points) on 4 vCPUs (AMD EPYC).", "r²SCAN single point with band energies, 4 runs (22 atoms, 36 k-points): from 9 s (bands at 256 k-points) to 17 s (bands at 320 k-points) on 16 vCPUs (AMD EPYC), summing to 53 s.", "BoltzTraP2, band interpolation and Boltzmann transport (22 atoms, 7 bands, 396 irreducible k-points): 7 s on 4 vCPUs (AMD EPYC).", "Together these used 16 vCPU-minutes."]}}